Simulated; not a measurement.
{"series": "NHNH*, on the clean faces of conductors", "what_changes": "the face", "about": "These values are gathered from the members' own records, and the series may have further members that aren't given here. A pair of members is compared in the methods that have both. The methods disagree on it if two put it in opposite orders, each by more than any stated margin, and it's otherwise too close to tell if one is within that margin. Signs are counted likewise. A percentage is null where the mean size is within the margin. Agreement between methods doesn't show that they're right.", "quantities": [{"quantity": "the energy of NHNH(g) → NHNH*, in eV", "methods_and_checks": ["Plane-wave PAW DFT. rev-vdW-DF2 made the structures and vibrations, from starts that learned potentials proposed, and r²SCAN+rVV10, optB88-vdW and RPBE are single points on those structures. optB88-vdW is close kin to rev-vdW-DF2, so their agreement shows little, and RPBE has no dispersion, so it binds large fragments too weakly. A star marks what is adsorbed. Each fragment is alone in its cell on a clean face, where a film that grows is crowded and rough. Energies are electronic, with no zero-point energy unless they say so. Against 9 binding energies of H, O and small molecules on Ru, Rh and Ir, derived from measurements, the mean absolute error was 0.33 eV (29% of the mean size) in rev-vdW-DF2, 0.49 (43%) in r²SCAN+rVV10, 0.33 (29%) in optB88-vdW and 0.29 (25%) in RPBE. In rev-vdW-DF2, all of them were too strong. RPBE's error is mostly that of NH₃ and two alkanes, which it binds too weakly or not at all. In rev-vdW-DF2, 7 differences between them of over 0.2 eV (0.61 on average) were 25% off, and 100% had the right sign. So rev-vdW-DF2 missed our pass mark (0.2 eV and 25%, with differences under 50% off and 85% right in sign). Trends between faces are barely tested. No measured case had a halogen, a precursor or a large ligand, or was on Mo or a compound."], "members": [{"member": "Cu(111)", "rev-vdW-DF2": -0.96, "r²SCAN+rVV10": -1.34, "optB88-vdW": -0.91, "RPBE": -0.1}, {"member": "HfN(100)", "rev-vdW-DF2": -3.07, "r²SCAN+rVV10": -3.5, "optB88-vdW": -3.21, "RPBE": -2.42}, {"member": "Ir(100)", "rev-vdW-DF2": -3.26, "r²SCAN+rVV10": -3.62, "optB88-vdW": -3.16, "RPBE": -2.25}, {"member": "Ir(111)", "rev-vdW-DF2": -2.15, "r²SCAN+rVV10": -2.4, "optB88-vdW": -2.06, "RPBE": -1.29}, {"member": "Ir(211)", "rev-vdW-DF2": -3.04, "r²SCAN+rVV10": -3.3, "optB88-vdW": -2.96, "RPBE": -2.32}, {"member": "Mo(110)", "rev-vdW-DF2": -3.71, "r²SCAN+rVV10": -4.0, "optB88-vdW": -3.67, "RPBE": -2.76}, {"member": "Mo(111)", "rev-vdW-DF2": -3.03, "r²SCAN+rVV10": -3.29, "optB88-vdW": -2.99, "RPBE": -2.22}, {"member": "Mo(321)", "rev-vdW-DF2": -3.59, "r²SCAN+rVV10": -3.88, "optB88-vdW": -3.54, "RPBE": -2.68}, {"member": "Ni(111)", "rev-vdW-DF2": -1.95, "r²SCAN+rVV10": -2.29, "optB88-vdW": -1.87, "RPBE": -0.97}, {"member": "Pt(111)", "rev-vdW-DF2": -1.62, "r²SCAN+rVV10": -1.97, "optB88-vdW": -1.51, "RPBE": -0.63}, {"member": "Rh(100)", "rev-vdW-DF2": -3.13, "r²SCAN+rVV10": -3.47, "optB88-vdW": -3.05, "RPBE": -2.11}, {"member": "Rh(111)", "rev-vdW-DF2": -2.01, "r²SCAN+rVV10": -2.26, "optB88-vdW": -1.94, "RPBE": -1.08}, {"member": "Rh(211)", "rev-vdW-DF2": -2.66, "r²SCAN+rVV10": -3.02, "optB88-vdW": -2.53, "RPBE": -1.52}, {"member": "Ru(0001)", "rev-vdW-DF2": -2.61, "r²SCAN+rVV10": -2.87, "optB88-vdW": -2.5, "RPBE": -1.64}, {"member": "Ru(10-11)", "rev-vdW-DF2": -3.41, "r²SCAN+rVV10": -3.68, "optB88-vdW": -3.32, "RPBE": -2.4}, {"member": "Ru(10-15)", "rev-vdW-DF2": -3.19, "r²SCAN+rVV10": -3.49, "optB88-vdW": -3.07, "RPBE": -2.08}, {"member": "TiN(100)", "rev-vdW-DF2": -2.04, "r²SCAN+rVV10": -2.3, "optB88-vdW": -2.12, "RPBE": -1.32}, {"member": "W(110)", "rev-vdW-DF2": -3.88, "r²SCAN+rVV10": -4.24, "optB88-vdW": -3.8, "RPBE": -2.95}, {"member": "β-Mo₂N(001)", "rev-vdW-DF2": -3.62, "r²SCAN+rVV10": -3.81, "optB88-vdW": -3.58, "RPBE": -2.55}, {"member": "ε-TaN(10-11)", "rev-vdW-DF2": -4.55, "r²SCAN+rVV10": -4.93, "optB88-vdW": -4.56, "RPBE": -3.59}], "agreement": {"margin": 0.05, "all methods but RPBE": {"on_each_member's_sign": {"agree": 20, "disagree": 0}, "on_each_pair's_order": {"agree": 177, "disagree": 3, "too_close_to_tell": 10}}, "all methods": {"on_each_member's_sign": {"agree": 20, "disagree": 0}, "on_each_pair's_order": {"agree": 170, "disagree": 10, "too_close_to_tell": 10}}, "r²SCAN+rVV10 against rev-vdW-DF2": {"on_each_member's_sign": {"agree": 20, "disagree": 0}, "on_each_pair's_order": {"agree": 179, "disagree": 0, "too_close_to_tell": 11}, "mean_difference": -0.309, "mean_absolute_difference_as_percent_of_the_mean_size": 10.8, "mean_absolute_difference_in_changes_between_members_as_percent_of_their_mean_size": 6.9}, "optB88-vdW against rev-vdW-DF2": {"on_each_member's_sign": {"agree": 20, "disagree": 0}, "on_each_pair's_order": {"agree": 179, "disagree": 3, "too_close_to_tell": 8}, "mean_difference": 0.0565, "mean_absolute_difference_as_percent_of_the_mean_size": 2.8, "mean_absolute_difference_in_changes_between_members_as_percent_of_their_mean_size": 6.7}, "RPBE against rev-vdW-DF2": {"on_each_member's_sign": {"agree": 20, "disagree": 0}, "on_each_pair's_order": {"agree": 172, "disagree": 8, "too_close_to_tell": 10}, "mean_difference": 0.93, "mean_absolute_difference_as_percent_of_the_mean_size": 32.4, "mean_absolute_difference_in_changes_between_members_as_percent_of_their_mean_size": 14.7}}}]}